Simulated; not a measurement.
{"formula": "Mg5Au", "space_group": "Cmcm", "property": "relaxed structure and formation energy", "method": {"name": "r²SCAN", "program": "dft", "known_error": "On alloys and other crystals with few anions or none in our tests, it missed measured formation enthalpies by 0.05 eV per atom and volumes by 1.5% on average. Its competing phases and elements may have used any of our builds. Put on one zero, their energies agreed within 0.13 meV per atom in nine of ten, but about one magnetic run in fifty ended in another state."}, "notes": ["A learned potential took the relaxation's first steps, and DFT finished it. No distortion of lower symmetry was looked for, except any that an order of spins or orbitals brings, so the crystal may be unstable against one.", "The values with spin–orbit coupling rest on a further run, with no atom moved. All the others leave it out.", "The hull is built from a list of measured and predicted phases of these elements, in the same method. Most of those were relaxed by a learned potential and then loosely by DFT, which in a few left the potential's cell as it was.", "In our tests the cohesive energies of 22 transition metals missed by 0.4 eV per atom on average, and a compound carries its elements' errors in proportion.", "The states at the Fermi level are averaged over about 0.1 eV.", "A label such as Mg1 counts that element's sites, in the structure's order.", "The formation energy is relative to hcp Mg and fcc Au."], "values": {"formation_energy_eV_per_atom": -0.227, "energy_above_hull_meV_per_atom": 62, "cohesive_energy_eV_per_atom": 2.22, "band_gap_eV": 0.0, "states_at_fermi_level_per_eV_per_atom": 0.37, "unenhanced_sommerfeld_coefficient_mJ_per_K2_per_mol_of_atoms": 0.86, "density_g_per_cm3": 4.15, "volume_Å3_per_atom": 21.23, "magnetic_order": "none", "formation_energy_with_spin_orbit_eV_per_atom": -0.236, "band_gap_with_spin_orbit_eV": 0.0, "states_at_fermi_level_with_spin_orbit_per_eV_per_atom": 0.36, "dimensions_of_bonding": 3, "is_polar": false, "nearest_neighbours_Å": {"Mg–Au": 2.78, "Mg–Mg": 3.0}, "neighbours": {"Mg1": "12 Mg at 3.08 to 3.41 Å [cuboctahedron]", "Mg2": "2 Au at 2.81 Å (74° apart) and 11 Mg at 3.28 to 3.41 Å", "Mg3": "1 Au at 3.00 Å and 11 Mg at 3.05 to 3.39 Å [cuboctahedron]", "Mg4": "3 Au (2 at 2.78 and 1 at 2.81 Å) and 9 Mg at 3.00 to 3.39 Å", "Au": "9 Mg (4 at 2.78, 4 at 2.81 and 1 at 3.00 Å)"}, "shortest_distances_of_other_pairs_Å": {"Au–Au": 3.39}, "lowest_mixture_of_other_formulas": [{"formula": "Mg3Au", "space_group": "P6_3cm", "share_of_atoms": 0.667, "formation_energy_eV_per_atom": -0.434, "structure_is_from": "the Materials Project"}, {"formula": "Mg", "share_of_atoms": 0.333}], "energy_above_that_mixture_meV_per_atom": 62}, "structure": {"cell": {"a": 3.386, "b": 17.095, "c": 8.802}, "sites": [["Mg", "4a", 0, 0, 0], ["Mg", "4c", 0, 0.3846, 0.25], ["Mg", "4c", 0, 0.5775, 0.25], ["Mg", "8f", 0, 0.1809, 0.0424], ["Au", "4c", 0, 0.7532, 0.25]], "relaxed_in": "r²SCAN", "before_relaxation": {"source": "a calculated one from the Alexandria database", "space_group": "P2_1/m", "cell": {"a": 3.384, "b": 8.881, "c": 8.751, "beta": 100.58}, "sites": [["Mg", "2a", 0, 0, 0], ["Mg", "2e", 0.379, 0.25, 0.7739], ["Mg", "2e", 0.5782, 0.25, 0.1529], ["Mg", "4f", 0.1815, 0.0401, 0.3589], ["Au", "2e", 0.7507, 0.25, 0.5061]]}}, "notes_on_the_results": {"notes": ["The crystal's relaxation began in space group P2_1/m with 12 atoms in the primitive cell, and ended within 0.03 Å of the higher symmetry of space group Cmcm.", "Learned potentials relaxed some other structures of this formula and put them higher, and DFT didn't calculate them, so one may still be lower. The nearest are in space groups R32 and Amm2, and are estimated to lie about 30 and 45 meV per atom higher.", "The relaxed crystal is itself among the listed phases, one from Alexandria.", "No moments survive from a start with parallel spins."]}, "run_times": {"relaxation_and_ground_state": ["The learned potential PET-MAD, first guess at the structure, which DFT may not use (12 atoms): 13 s on 4 vCPUs (AMD EPYC).", "r²SCAN single point, 2 runs (12 atoms): 12 s (120 k-points, light settings) and 18 s (48 k-points, spin-polarised) on 4 vCPUs (AMD EPYC).", "r²SCAN single point (12 atoms, 120 k-points, spin-polarised, light settings): 12 s on 16 vCPUs (AMD EPYC).", "r²SCAN relaxation, 2 runs (12 atoms): 15 s (162 k-points, 6 steps) and 22 s (360 k-points, 5 steps) on 16 vCPUs (AMD EPYC).", "r²SCAN single point with band energies (12 atoms, 180 k-points, bands at 294 k-points): 21 s on 16 vCPUs (AMD EPYC).", "r²SCAN single point with density of states (12 atoms, 90 k-points, 720-point k-mesh for the density of states): 13 s on 16 vCPUs (AMD EPYC).", "r²SCAN+SOC single point with density of states (12 atoms, 90 k-points, 720-point k-mesh for the density of states): 37 s on 16 vCPUs (AMD EPYC).", "Together these used 35 vCPU-minutes."]}}